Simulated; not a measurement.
{"property": "core-level binding energies and their shifts (XPS)", "surface": "hydroxylated monoclinic ZrO₂(-111), with 4.5 bridging OH per nm²", "species": "H2O (water), adsorbed whole. Its O is bonded to 1 Zr of the surface. It donates 1 hydrogen bond. Within the slab 1 Zr–O bond opened.", "structure_from": "r²SCAN+rVV10 in our DFT code relaxed it, after a search with a learned potential. It's the lowest structure found in which the adsorbate stays whole, and its reactions, which may lead lower, weren't searched for. In that functional it lies at -1.23 eV from the clean slab and the free adsorbate.", "series": ["Core levels after adsorption of the hydrides of C, N, O and F on hydroxylated monoclinic ZrO₂(-111), with 4.5 bridging OH per nm², changing the element", "Core levels after adsorption of the hydrides of group 16 on hydroxylated monoclinic ZrO₂(-111), with 4.5 bridging OH per nm², changing the element", "Core levels after adsorption of water and the alcohols, ROH, on hydroxylated monoclinic ZrO₂(-111), with 4.5 bridging OH per nm², changing the group R", "Core levels after adsorption of OHx on hydroxylated monoclinic ZrO₂(-111), with 4.5 bridging OH per nm², changing the number of H", "Core levels after adsorption of oxidants on hydroxylated monoclinic ZrO₂(-111), with 4.5 bridging OH per nm², changing the oxidant", "Core levels after adsorption of H2O on hydroxylated crystalline oxides, changing the oxide", "Core levels after adsorption of H2O on monoclinic ZrO₂(-111), changing how the surface is ended"], "slab": "The slab was cut from the bulk crystal, with 3 trilayers, of which the lowest is held. Water was split on it, at places that were sought with the learned potential PET-MAD and ranked in r²SCAN+rVV10. Its back has the same ending, which is held too. Here its cell has 14 H, 79 O and 36 Zr in all, on 1.33 nm², which makes 0.75 of the added species per nm². Every OH bridges two Zr, whereas half of those on the like face of HfO₂ are terminal, so the two differ in their sites as well as their cation.", "definition": "A binding energy is the energy that takes one electron out of that atom's core shell, with the other electrons relaxed and the nuclei held, as in the main line of an X-ray photoelectron spectrum (XPS). It counts from the clean face's vacuum level, with the substrate's own lines held where they are on the clean face, as spectra are aligned in practice. A measured spectrum counts from the sample's Fermi level, and so lies several eV lower, so it's the distances between the lines here, the substrate's included, that compare with one. A shift is this line less the other, so that a positive one is a higher binding energy. Its initial-state part is the change in the depth of the shell's Kohn–Sham level without a hole, and its final-state part is the rest, which is negative where the hole is better screened. Satellites, multiplets and vibrations are left out.", "method": "Plane-wave PAW DFT in VASP 6.6.1, in r²SCAN, HSE06 and PBEsol, all on that one structure, with a cutoff of 450 eV, real-space projectors, Gaussian smearing of 0.05 eV, the Γ point, and the Coulomb kernel cut off across the vacuum. The PAW files are H, O and Zr_sv. Each energy is the difference of two self-consistent total energies, with and without the hole (ΔSCF). The hole is spherical and has no spin, and the rest of the core is frozen. The runs have no spin. The electron leaves the slab. Our own classical correction turns the thin slab, with a hole in every cell, into a thick solid with one hole. It treats the hole as a charge in a layered dielectric (after Komsa and Pasquarello, Phys. Rev. Lett. 110, 095505, 2013), whose permittivity is the slab's own answer to a field in r²SCAN. With a hole the bands' fillings are held, with few or no empty bands, so VASP's warnings of too few bands and of their order are expected. The energy is minimised until a step gains under 3 meV, or for at most 16 steps (twice, if those still gain over 30), in PBEsol from the ground state's orbitals, and then in each other functional from the last one's. That aims at the state which grows out of the ground state, though where the hole pulls an empty level down, electrons can drift into it. Charges are Bader's, from critic2, and count the hole's own. They're only a rough guide to a shift, since a hole makes its atom's basin swell, and the border between two atoms of one element moves easily. So a species' gain of Bader electrons overstates what the hole draws from the slab, most of all where its atom is bonded to the surface. A bond here is a distance within about 0.4 Å of the sum of two covalent radii.", "scale": "The calculation gives only differences, so each functional is made to match one measured line of each element, which no shift depends on: O 1s at 539.9 eV in H2O gas (as given by Ozaki et al., 2016); Zr 3d5/2 at 178.8 eV from the Fermi level in zirconium (as given by the X-Ray Data Booklet), with HSE06 made to match r²SCAN on ZrCl4 gas instead. ", "known_errors": "Our lab check was on OH, water and small molecules on oxides, half of them on TiO₂. r²SCAN missed 14 measured shifts between two lines of one element in one sample by 0.30 eV on average, or 11% of their mean size (HSE06 by 0.31 eV and PBEsol by 0.29 eV), and by 1.1 at most, and had the right sign in 14 of the 14 of 0.2 eV or more. It missed 4 distances between lines of unlike elements by 0.34 eV on average, or 0.16% (HSE06 by 0.26 eV and PBEsol by 0.53 eV), and by 0.5 at most. That met our own marks. It had no case like this one, with such a species on this sort of substrate, so these values' errors may be larger. A transition metal's own line in a compound is less sure: r²SCAN missed 6 measured shifts of Ti, Cr, Fe and Co between gases by 0.45 eV on average, or 18% (HSE06 by 0.30 eV). The scale of Zr is set in a metallic crystal, and carries over to other materials less well. On such scales r²SCAN's binding energies of gases were off from measurements by -0.1 to +0.1 eV for Sn, -1.2 to -0.3 eV for Ti, -1.1 to -0.3 eV for Cr, +0.3 to +0.4 eV for Fe and +0.2 to +0.9 eV for Co (at most 0.3%), and no other element was tested. A distance between such a line and another element's has that error too, and shifts between like compounds should be surer. On the molecules by which we chose the PAW files, r²SCAN's shifts differed on average from those of all-electron PySCF, whose whole core relaxes, by 0.03 eV for O (2%; 8 molecules; 0.05 eV in the final-state part alone) and 0.05 eV for Zr (2%; 4 molecules; 0.05 eV in the final-state part alone). In tests on a few insulators and semiconductors, a line moved by 0.03 eV on average and 0.16 at most with the holes twice as far apart, at the same coverage (21 holes, in PBEsol); by 0.03 eV on average and 0.10 at most with a thicker slab (9 holes, in PBEsol); by 0.01 eV on average and 0.08 at most with a finer k-mesh (15 holes, in PBEsol); by 0.03 eV on average and 0.13 at most with a cutoff of 600 eV and exact projectors (9 holes, in r²SCAN). Between our thin slabs of one compound, the distance of the substrate's own lines from each other varies by up to about 0.4 eV (0.7 in SrTiO₃). No shift of a surface species from a free molecule was checked against measurements, and such a one also has the error of the face's vacuum level. The lines are for this coverage, and include the field of the species in the other cells. In three PBEsol tests outside metals, a quarter of the coverage moved a line by 0.14 to 0.37 eV, or 14 to 27% of the species' change to the vacuum level. A line also depends on its structure: bonds 0.02 Å shorter moved one molecule's Hf 4f by 0.22 eV.", "substrate": {"about": "Its own lines are of a hole on one atom near the clean slab's middle, which is only 5 Å under its outermost atoms, moved by their initial-state shifts to the mean of that element's atoms there.", "binding_energy_eV": {"Zr 3d5/2": {"r²SCAN": 186.1, "HSE06": 186.12, "PBEsol": 185.78}, "O 1s": {"r²SCAN": 534.66, "HSE06": 534.63, "PBEsol": 534.83}}, "standard_deviation_of_those_atoms'_levels_in_r²SCAN_eV": {"Zr": 0.05, "O": 0.22}, "electronic_permittivity_in_the_slab's_middle_in_r²SCAN": 4.9, "change_of_the_vacuum_level_from_the_clean_face's_in_r²SCAN_eV": -0.04}, "lines": [{"line": "O 1s", "atom": "O1", "which_is": "O in H2O, bonded to 2 H, and to Zr of the surface", "atoms_like_it_with_itself": 1, "bond_lengths_ang": {"H": [0.96, 1.04], "surface Zr": [2.26]}, "hydrogen_bonds": ["donated to O, 1.48 Å from the H"], "height_over_the_clean_face's_outermost_heavy_atom_ang": 0.9, "binding_energy_eV": {"r²SCAN": 537.59, "HSE06": 537.6, "PBEsol": 537.54}, "shifts": [{"from": "the substrate's own line", "eV": {"r²SCAN": 2.93, "HSE06": 2.97, "PBEsol": 2.71}, "initial-state_part_in_r²SCAN_eV": 1.09, "final-state_part_in_r²SCAN_eV": 1.84}, {"from": "free H2O's O bonded to 2 H", "eV": {"r²SCAN": -2.31, "HSE06": -2.3, "PBEsol": -2.36}, "initial-state_part_in_r²SCAN_eV": 0.31, "final-state_part_in_r²SCAN_eV": -2.62}], "in_r²SCAN": {"bader_charge_without_and_with_the_hole_e": [-1.32, null], "species'_gain_of_bader_electrons_with_the_hole": 0.24, "correction_for_the_hole's_images_already_included_eV": 2.49}}, {"line": "Zr 3d5/2", "atom": "Zr2", "which_is": "surface Zr bonded to 6 O, and to O of the species", "atoms_like_it_with_itself": 1, "bond_lengths_ang": {"O": [2.05, 2.15, 2.18, 2.18, 2.25, 2.26], "species O": [2.26]}, "height_over_the_clean_face's_outermost_heavy_atom_ang": -1.3, "binding_energy_eV": {"r²SCAN": 186.43, "HSE06": 186.48, "PBEsol": 186.1}, "shifts": [{"from": "the substrate's own line", "eV": {"r²SCAN": 0.33, "HSE06": 0.36, "PBEsol": 0.31}, "initial-state_part_in_r²SCAN_eV": 0.21, "final-state_part_in_r²SCAN_eV": 0.12}], "in_r²SCAN": {"bader_charge_without_and_with_the_hole_e": [2.69, 2.73], "correction_for_the_hole's_images_already_included_eV": 2.2}}, {"line": "O 1s", "atom": "O3", "which_is": "surface O bonded to H and Zr", "atoms_like_it_with_itself": 1, "bond_lengths_ang": {"H": [0.96], "Zr": [2.11]}, "hydrogen_bonds": ["accepted from O, 1.48 Å from the H"], "height_over_the_clean_face's_outermost_heavy_atom_ang": 0.3, "binding_energy_eV": {"r²SCAN": 535.93, "HSE06": 535.88, "PBEsol": 535.98}, "shifts": [{"from": "the substrate's own line", "eV": {"r²SCAN": 1.27, "HSE06": 1.25, "PBEsol": 1.15}, "initial-state_part_in_r²SCAN_eV": 0.08, "final-state_part_in_r²SCAN_eV": 1.19}], "in_r²SCAN": {"bader_charge_without_and_with_the_hole_e": [-1.29, -0.8], "correction_for_the_hole's_images_already_included_eV": 2.4}}], "agreement_of_the_functionals": {"shifts_whose_sign_they_agree_on": 4, "shifts_whose_sign_they_disagree_on": 0, "their_mean_span": "0.12 eV, or 7% of the shifts' mean size"}, "clean_face's_top_atoms'_binding_energies_in_r²SCAN_eV": ["O bonded to H and 2 Zr, 0.0 Å deep: 535.68", "O bonded to H and 2 Zr, 0.3 Å deep: 536.22", "Zr bonded to 7 O, 1.2 Å deep: 186.55", "O bonded to 3 Zr, 1.2 Å deep: 534.07", "Zr bonded to 6 O, 1.7 Å deep: 185.88", "O bonded to 4 Zr, 2.6 Å deep: 534.58", "Zr bonded to 7 O, 2.0 Å deep: 186.24", "O bonded to 3 Zr, 1.8 Å deep: 534.34", "O bonded to 3 Zr, 2.8 Å deep: 534.17"], "structure": {"about": "In Å, with z along the outward normal. The atoms with lines are numbered, and the rest of the species and the slab's nearest atoms follow.", "cell_ang": [[11.97, 0.0, 0.0], [-4.981, 11.115, 0.0], [0.0, 0.0, 22.0]], "atoms": ["O1 0.00 0.00 0.00", "Zr2 0.53 0.20 -2.19", "O3 -2.32 -0.73 -0.59", "H 0.47 -0.79 0.27", "H -0.99 -0.29 -0.09", "H -3.04 -0.18 -0.26", "O 1.57 -0.58 -3.77", "Zr -2.48 -1.34 -2.60", "O 1.97 1.79 -2.13", "O -1.23 0.23 -3.46", "O -0.57 2.06 -1.85", "O -0.42 -1.83 -2.04", "O 2.27 -0.86 -1.23", "H 2.79 -0.26 -0.68", "O -3.65 0.48 -2.71", "O -4.45 -1.94 -2.22", "Zr 0.70 3.58 -2.57", "Zr 3.32 -1.64 -2.96", "H -3.65 -3.90 -0.66", "Zr -2.38 2.08 -2.91"]}, "run_times": ["the ground state of a slab in VASP, in PBEsol and then r²SCAN and then HSE06, with its answer to a field (129 atoms): 2,722 s on 16 vCPUs (AMD EPYC).", "a core hole of a slab in VASP, in PBEsol and then r²SCAN and then HSE06, 3 runs (129 atoms): 1,583 to 2,659 s each on 16 vCPUs (AMD EPYC, Intel Xeon)."]}